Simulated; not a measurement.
{"formula": "Pt2AuIn4", "space_group": "R-3m", "property": "Bader charges", "method": {"name": "r²SCAN, with Bader's analysis of the density", "program": "our DFT code", "known_error": "In our tests on over 100 crystals, our DFT code's and VASP's mean charges of an element differed by 0.01 e in the median, and by about 0.3 e at most, in perchlorates, where our DFT code's match a calculation with all the electrons."}, "notes": ["Sites are numbered by element in the order of the structure's list, and are given only where an element's atoms differ by 0.05 e or more.", "A Bader charge is not an oxidation state: in a salt it's usually smaller, and in an alloy it also counts how the atoms share the space.", "Our own script averages the atoms' charges, and gives any maximum of the density on a bond between two like atoms of a non-metal or metalloid to those atoms.", "Electrons between the atoms, as in an electride, count as an atom's unless the density has a maximum there.", "The values leave out spin–orbit coupling."], "values": {"mean_charges_e": {"Pt": -1.15, "Au": -0.66, "In": 0.74}, "charges_of_unlike_sites_e": {"In1": 0.7, "In2": 0.78}, "mean_basin_volumes_Å3": {"Pt": 24.6, "Au": 25.0, "In": 19.5}}, "structure": {"cell": {"a": 4.301, "c": 28.457}, "sites": [["Pt", "6c", 0, 0, 0.0976], ["Au", "3a", 0, 0, 0], ["In", "6c", 0, 0, 0.1974], ["In", "6c", 0, 0, 0.386]], "relaxed_in": "r²SCAN", "starting_structure": "a calculated one from the Alexandria database"}, "ground_state": {"method": "r²SCAN", "program": "our DFT code", "energy_above_hull_meV_per_atom": 32, "magnetic_order": "none"}, "run_times": {"this_property": ["Our DFT code, r²SCAN single point with Bader charges (7 atoms, 722 k-points): 24 s on 4 vCPUs (AMD EPYC)."]}}